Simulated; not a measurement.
{"formula": "Sr3Cu9Si2", "space_group": "Immm", "property": "Bader charges", "method": {"name": "r²SCAN, with Bader's analysis of the density", "program": "our DFT code", "known_error": "In our tests on over 100 crystals, our DFT code's and VASP's mean charges of an element differed by 0.01 e in the median, and by about 0.3 e at most, in perchlorates, where our DFT code's match a calculation with all the electrons."}, "notes": ["Sites are numbered by element in the order of the structure's list, and are given only where an element's atoms differ by 0.05 e or more.", "A Bader charge is not an oxidation state: in a salt it's usually smaller, and in an alloy it also counts how the atoms share the space.", "Our own script averages the atoms' charges, and gives any maximum of the density on a bond between two like atoms of a non-metal or metalloid to those atoms.", "Electrons between the atoms, as in an electride, count as an atom's unless the density has a maximum there."], "structure": {"cell": {"a": 4.144, "b": 10.191, "c": 12.073}, "sites": [["Sr", "2a", 0, 0, 0], ["Sr", "4i", 0, 0, 0.3059], ["Cu", "2d", 0.5, 0, 0.5], ["Cu", "8l", 0, 0.2878, 0.1024], ["Cu", "8l", 0, 0.291, 0.3069], ["Si", "4h", 0, 0.2387, 0.5]], "relaxed_in": "r²SCAN", "starting_structure": "a calculated one from the Alexandria database"}, "values": {"mean_charges_e": {"Sr": 1.35, "Cu": -0.37, "Si": -0.37}, "charges_of_unlike_sites_e": {"Cu1": -0.27, "Cu2": -0.34, "Cu3": -0.42}, "mean_basin_volumes_Å3": {"Sr": 19.6, "Cu": 17.3, "Si": 20.1}}, "ground_state": {"method": "r²SCAN", "program": "our DFT code", "energy_above_hull_meV_per_atom": 86, "magnetic_order": "none"}, "run_times": {"this_property": ["Our DFT code, r²SCAN single point with Bader charges (14 atoms, 375 k-points): 31 s on 16 vCPUs (Intel Xeon)."]}}